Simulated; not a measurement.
{"formula": "Li2Cd3(SeO3)4", "space_group": "P-1", "property": "orbital make-up of the electronic states", "method": {"name": "r²SCAN, with Löwdin's projections of the states", "program": "our DFT code", "known_error": "In our tests on 61 crystals, our DFT code and VASP agreed within 0.05 eV on a centre and 1 point on a share nine times in ten, but another choice of orbitals often changes a share by 10 to 60% of itself, and typically moves a centre by 0.1 eV, or by 0.3 for an early metal's d and 0.7 for a metal's p."}, "notes": ["Our DFT code projects the states on free atoms' orbitals, made orthogonal by Löwdin's method, and our own script averages over energy, so counts and shares are approximate.", "A shell's centre is the mean energy of the middle 80% of its filled states, over all its element's atoms, and its marks are the means around their 10% and 90% points. Its count includes its share of the bonds, so a formally empty shell has one too.", "What a shell has below the lowest energy that is counted, as in the 2s bands of N, O and F, is left out, so its count can be short.", "In our tests against measurement (in arXiv:1505.05245 and arXiv:2007.11150), r²SCAN put the d states of Zn and Cd 1.6 to 3.2 eV too high.", "Energies are from the valence-band top, and states are counted down to −12 eV, or −17 for Cd 4d. A shell may have gaps between its marks, so its centre is a mean and needn't be a level. Weight in a distant band can pull a mark far out, and the centre too.", "The shares of the highest filled and the lowest empty state are means over any states that are degenerate with them. Those within 0.3 eV can differ, since a flatter band nearby can outweigh that state.", "These states are calculated without spin–orbit coupling, which would split Se 4p.", "The remaining notes are on the crystal's structure and ground state.", "The gap in r²SCAN is typically 20 to 30% too narrow, by our tests."], "caution": "Some of these results are doubtful; see the notes after them.", "values": {"filled_shells": {"Cd 4d": {"electrons_per_atom": 9.9, "centre_eV": -6.5, "lower_mark_eV": -7.2, "upper_mark_eV": -4.6}, "Se 4p": {"electrons_per_atom": 2.1, "centre_eV": -4.79, "lower_mark_eV": -7.2, "upper_mark_eV": -1.4}, "O 2p": {"electrons_per_atom": 5.0, "centre_eV": -2.75, "lower_mark_eV": -6.5, "upper_mark_eV": -0.8}}, "shares_within_0.3_eV_of_the_valence_band_top_percent": {"O 2p": 72, "Se 4p": 11, "Cd 4d": 4, "the rest": 14}, "shares_within_0.3_eV_of_the_conduction_band_bottom_percent": {"Se 4p": 37, "O 2p": 22, "the rest": 41}, "shares_of_the_highest_filled_state_percent": {"O 2p": 70, "Se 4p": 12, "Cd 4d": 4, "the rest": 14}, "shares_of_the_lowest_empty_state_percent": {"Se 4p": 34, "O 2p": 22, "the rest": 44}}, "structure": {"cell": {"a": 7.682, "b": 8.596, "c": 10.838, "alpha": 103.74, "beta": 92.41, "gamma": 115.38}, "sites": [["Li", "2i", 0.1038, 0.4568, 0.0826], ["Li", "2i", 0.2051, 0.4534, 0.5657], ["Cd", "1a", 0, 0, 0], ["Cd", "1b", 0, 0, 0.5], ["Cd", "2i", 0.3169, 0.3854, 0.8377], ["Cd", "2i", 0.3474, 0.2836, 0.291], ["Se", "2i", 0.0688, 0.7322, 0.7067], ["Se", "2i", 0.1399, 0.8158, 0.2272], ["Se", "2i", 0.479, 0.7512, 0.4289], ["Se", "2i", 0.4867, 0.7876, 0.0181], ["O", "2i", 0.0015, 0.3639, 0.8996], ["O", "2i", 0.023, 0.5183, 0.6583], ["O", "2i", 0.0476, 0.182, 0.6946], ["O", "2i", 0.0677, 0.27, 0.1679], ["O", "2i", 0.0926, 0.2555, 0.4041], ["O", "2i", 0.1968, 0.9893, 0.1601], ["O", "2i", 0.2767, 0.1611, 0.9313], ["O", "2i", 0.3129, 0.0584, 0.5116], ["O", "2i", 0.3833, 0.6048, 0.0748], ["O", "2i", 0.4183, 0.6835, 0.5626], ["O", "2i", 0.4435, 0.6813, 0.8578], ["O", "2i", 0.4391, 0.4017, 0.6481]], "relaxed_in": "r²SCAN", "starting_structure": "a measured one from the Crystallography Open Database"}, "ground_state": {"method": "r²SCAN", "program": "our DFT code", "energy_above_hull_meV_per_atom": 1, "magnetic_order": "none"}, "notes_on_the_results": {"notes": ["The rest of the states lies in shells that aren't named, such as most elements' outer s, or in no orbital, as between the atoms. At the conduction-band bottom it is so large that the named shells are a poor description. Most metals' empty p shells aren't projected on, so their neighbours' counts and shares take in part of that weight."]}, "run_times": {"this_property": ["Our DFT code, r²SCAN single point with density of states (42 atoms, 48 k-points, 384-point k-mesh for the density of states): 4.3 min on 16 vCPUs (AMD EPYC)."]}}